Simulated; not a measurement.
{"formula": "CrPd14As", "space_group": "Amm2", "property": "magnetic ground state among collinear orders", "method": {"name": "r²SCAN", "program": "dft", "known_error": "On metals of V to Ni other than oxides and halides in our tests, it told rightly whether a magnet has a net moment or is an antiferromagnet in 82 of 96, made strong magnets' net moments 14% too large on average, and gave moments to 13 of 22 that have no magnetic order. Its competing phases and elements may have used any of our builds. Put on one zero, their energies agreed within 0.13 meV per atom in nine of ten, but about one magnetic run in fifty ended in another state."}, "notes": ["The moments are spins alone, and a site's is that within a sphere whose radius is about 0.4 of its atom's shortest bond.", "A label such as Pd1 counts that element's sites, in the structure's order.", "The polarisation is averaged over about 0.1 eV.", "Moments that are too large can reverse the polarisation's sign, as they do in iron.", "r²SCAN puts the magnetic metals Cr, Fe and Co too low in energy beside many of their compounds, so one that has been made can seem unstable, most of all where that element is among its competing phases.", "In our tests r²SCAN made most magnetic metals' net moments too large, a few by over half. A weak moment can be several times too large, and even a large one may not be real."], "caution": "Some of these results are doubtful; see the notes after them.", "structure": {"cell": {"a": 8.986, "b": 5.659, "c": 9.4}, "sites": [["Cr", "2a", 0, 0, 0], ["Pd", "2b", 0.5, 0, 0.1226], ["Pd", "2b", 0.5, 0, 0.6275], ["Pd", "4c", 0.2515, 0, 0.8093], ["Pd", "4c", 0.2551, 0, 0.3023], ["Pd", "4d", 0, 0.2482, 0.2543], ["Pd", "4e", 0.5, 0.2482, 0.3773], ["Pd", "8f", 0.2362, 0.2452, 0.5546], ["As", "2a", 0, 0, 0.4879]], "relaxed_in": "r²SCAN", "starting_structure": "a calculated one from the Alexandria database"}, "values": {"magnetic_order": "ferromagnetic", "kind_of_order_is_decided_in_this_method": true, "net_moment_μB_per_formula_unit": 2.35, "magnetisation_T": 0.11, "site_moments_μB": {"Cr": 3.27, "Pd1": -0.1, "Pd2": -0.26, "Pd3": -0.11, "Pd4": -0.08, "Pd6": -0.16, "Pd7": -0.05, "As": -0.04}, "spin_polarisation_at_fermi_level_percent": 29, "list_of_orders": [{"order": "parallel spins", "energy_meV_per_magnetic_atom": 0}, {"order": "spins opposed in none of the Cr–Cr pairs at 5.49 Å and all at 8.99 Å", "energy_meV_per_magnetic_atom": 10.0}, {"order": "spins opposed in 1/4 of the Cr–Cr pairs at 5.49 Å and none at 8.99 Å", "energy_meV_per_magnetic_atom": 28}, {"order": "spins opposed in half of the Cr–Cr pairs at 5.49 Å and none at 8.99 Å", "energy_meV_per_magnetic_atom": 47}, {"order": "spins opposed in all of the Cr–Cr pairs at 5.49 Å and none at 8.99 Å", "energy_meV_per_magnetic_atom": 78}]}, "ground_state": {"method": "r²SCAN", "program": "dft", "energy_above_hull_meV_per_atom": 63}, "notes_on_the_results": {"notes": ["By their coarse meshes of k-points, the list's energies can be several meV off.", "The opposed moments on Pd are too small to count in the order's name, and over 0.5 μB they would make it ferrimagnetic.", "This is the lowest state found from seven collinear starts. The list's distances and energies, per Cr, are from rougher runs with fewer k-points, on the structure relaxed from parallel spins. With the full k-points, and relaxed only where that promised a gain, the best other state lies 10.4 meV per Cr higher. The list leaves out further states, from +51 up."]}}